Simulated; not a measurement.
{"about": "The threshold displacement energy is the least kinetic energy that one atom of a crystal has to be given for a defect to be left behind. It decides which ions and electrons damage the crystal in plasma etching, ion implantation and electron microscopy, and it depends strongly on the direction of the kick. This record gathers one atom's thresholds in all the directions that were calculated, each of which has a record of its own. Simulators of implantation and radiation damage take the mean over directions. The damage may be among any of the crystal's elements, and not only the struck one.", "case": "Ga, bonded to 4 Sb, in GaSb (zinc blende structure)", "method": "Born–Oppenheimer molecular dynamics in r²SCAN, in VASP (plane waves to 300 eV, the PAW files Ga, Sb, one mean-value k-point, no spin, and Gaussian smearing of 0.1 eV), in a cell of 144 atoms at the lattice constants of r²SCAN. One atom of the relaxed crystal is given the kick, and our own velocity Verlet integrator moves the atoms on VASP's forces. Friction on the half of the atoms that lie farthest from the kick stands in for the rest of the crystal. A trajectory ends once every atom is back on a site of its own element, though not necessarily its first one, or once the damage has stopped changing. What is left is then relaxed, and counts as damage if an atom is still out of place and the cell lies over 0.5 eV above the perfect one. The kick is raised in strides of 20%, or more while no atom gets far, and the first stride that leaves damage is halved. Where an atom first went over 1.8 bonds and came back, at under two thirds of the threshold, the kicks 9.5% on either side are tried too.", "limits": "The nuclei are classical and start at rest, with no thermal or zero-point motion, which would blur the threshold. The electrons stay in their lowest state without spin, so excited states and doping play no part. The cell as a whole is neutral, though a vacancy and an interstitial in it can take opposite charges. Damage counts as lasting if it's still there at the end, however small the barrier to its healing, so much of it may not survive at room temperature. A stronger kick doesn't always leave more damage, and a narrow window of damage can be missed between the kicks that were tried, or below them.", "tests_of_the_method": "The cell's size, the friction and the rules for ending a trajectory were tested without DFT, on 180 thresholds in eight classical models of Si, diamond, SiC, GaN, CdTe, quartz and MgO, against longer runs in cells of about 4,000 atoms with no friction, and with the damage relaxed in both. Of the thresholds for any damage, 60% were the same and 86% within 20%, but 8% differed by over a factor of 1.5, and those for a vacancy and an interstitial did about as well. In the same models a search in steps of 9.5% found a lower window of damage in a tenth of the cases, a median 30% lower. The PAW files' errors at short range are from two free atoms' energy in r²SCAN, in VASP at 400 eV, less that with all electrons, in PySCF. Of 24 relaxed vacancy–interstitial pairs that were drawn at random (in Al2O3, AlN, GaAs, Ge, MgO, Si3N4, SiC, SiGe, SiO2), and run for 0.5 ps at about 250 K, 24 lasted. ", "lab_check": "In tetrahedral semiconductors this method passed its check against measurements. It sets r²SCAN's least threshold for a vacancy and an interstitial, over 10 to 16 directions, against one study's least threshold for each atom, as measured by irradiation with electrons: Si in Si, 10.4 against 12.9 eV (−19%, Loferski and Rappaport, Phys. Rev. 111, 432 (1958)); Ge in Ge, 9.52 against 14.5 eV (−34%, Loferski and Rappaport, Phys. Rev. 111, 432 (1958)); C in diamond, 31.1 against 35 eV (−11%, Phys. Rev. B 14, 3690 (1976)); C in SiC (3C), 18 against 21 eV (−14%, Limoge, C. R. Physique 9, 370 (2008)); As in GaAs, 10.4 against 10 eV (+4%, Barry et al., IEEE Trans. Nucl. Sci. 37, 1726 (1990)); P in InP, 10.4 against 8 eV (+30%, Massarani and Bourgoin, Phys. Rev. B 34, 2470 (1986)); Ga in GaN, 23.7 against 19 eV (+25%, IEEE Trans. Nucl. Sci. (2002)). The median error is 19%, against a pass mark of 25%. Of the 13 pairs whose measured values differ by a factor of 1.5 or more, 11 are in the right order, against a mark of 80%, and the error in their log ratios is 32% of those ratios' size, against a mark of 50%. Our rule for an empty site was changed after InP's first results had been seen. That is 7 of the 14 atoms that were planned, and the rest were left out for their cost and their little use in chips. Indium in InP wasn't among them, as its two measurements disagree (3 to 4 eV, and 6.7), but our 10.4 eV is at least 55% over both, and with 6.7 the pairs' order would just miss its mark. Our damage may be among any element and has to last only a picosecond or less, whereas a measurement is put down to one element, and sees only defects that last far longer.", "crystal_in_r²SCAN": {"name": "GaSb (zinc blende structure)", "axes_in_which_directions_are_indexed_Å": {"a": [6.133, 0.0, 0.0], "b": [0.0, 6.133, 0.0], "c": [0.0, 0.0, 6.133]}, "volume_per_atom_Å³": 28.84, "masses_Da": {"Ga": 69.72, "Sb": 121.76}, "shortest_distance_between_the_supercell's_images_Å": 17.9, "the_struck_atom's_bonds_Å": {"Sb": [2.66, 2.66, 2.66, 2.66]}, "the_struck_atom's_Bader_charge": 0.31, "mean_Bader_charges": {"Ga": 0.31, "Sb": -0.31}}, "threshold_in_r²SCAN_for_any_lasting_damage": {"least_found": {"eV": 6.04, "direction": "about 3° off [−1 −1 −1], 68° from pointing at a bonded neighbour"}, "mean_over_random_directions": {"eV": 11.9, "standard_error_eV": 2.7, "standard_error_as_percent": 23, "directions": 6}}, "threshold_in_r²SCAN_for_a_vacancy_and_an_interstitial": {"least_found": {"eV": 6.04, "direction": "about 3° off [−1 −1 −1], 68° from pointing at a bonded neighbour"}, "mean_over_random_directions": {"eV": 12.2, "standard_error_eV": 3.1, "standard_error_as_percent": 25, "directions": 6, "note": "In 1 of its 6 directions, the kick empties a site of another element, and none of Ga."}}, "by_direction_in_r²SCAN": [{"direction": "about 3° off [1 0 0], 53° from pointing at a bonded neighbour", "unit_vector": [0.999, 0.008, -0.052], "for_any_lasting_damage_eV": 12.5, "for_a_vacancy_and_an_interstitial_eV": 13.7}, {"direction": "about 3° off [1 1 1], 3° from pointing at a bonded neighbour", "unit_vector": [0.612, 0.579, 0.538], "for_any_lasting_damage_eV": 13.7, "for_a_vacancy_and_an_interstitial_eV": 13.7, "doubts": ["Some of these results are doubtful; see the notes after them."], "notes_on_the_results": {"doubts": ["At 13.1 eV a Ga–Sb distance fell to 1.77 Å, where these PAW files put two free atoms' energy 0.4 eV (3% of the kick) under that with all electrons.", "At 14.3 eV a Ga–Sb distance fell to 1.75 Å, where these PAW files put two free atoms' energy 0.5 eV (4% of the kick) under that with all electrons."]}}, {"direction": "about 3° off [−1 −1 −1], 68° from pointing at a bonded neighbour", "unit_vector": [-0.579, -0.539, -0.612], "for_any_lasting_damage_eV": 6.04, "for_a_vacancy_and_an_interstitial_eV": 6.04}, {"direction": "about 3° off [1 1 0], 38° from pointing at a bonded neighbour", "unit_vector": [0.698, 0.714, -0.051], "for_any_lasting_damage_eV": 7.93, "for_a_vacancy_and_an_interstitial_eV": 7.93}, {"direction": "random direction 1, along [−1 1 0.2], 43° from pointing at a bonded neighbour", "unit_vector": [-0.699, 0.702, 0.137], "for_any_lasting_damage_eV": 7.24, "for_a_vacancy_and_an_interstitial_eV": 7.24}, {"direction": "random direction 2, along [−1 0.15 0.55], 46° from pointing at a bonded neighbour", "unit_vector": [-0.869, 0.134, 0.476], "for_any_lasting_damage_eV": 23.7, "for_a_vacancy_and_an_interstitial_eV": 26.0, "note": "The site that is emptied is one of Sb.", "doubts": ["Some of these results are doubtful; see the notes after them."], "notes_on_the_results": {"doubts": ["At 24.8 eV the atoms were still rearranging when the time ran out."]}}, {"direction": "random direction 3, along [−1 −0.72 0.65], 11° from pointing at a bonded neighbour", "unit_vector": [-0.719, -0.515, 0.467], "for_any_lasting_damage_eV": 15.0, "for_a_vacancy_and_an_interstitial_eV": 15.0, "doubts": ["Some of these results are doubtful; see the notes after them."], "notes_on_the_results": {"doubts": ["At 14.3 eV a Ga–Sb distance fell to 1.76 Å, where these PAW files put two free atoms' energy 0.5 eV (3% of the kick) under that with all electrons.", "At 15.7 eV a Ga–Sb distance fell to 1.74 Å, where these PAW files put two free atoms' energy 0.6 eV (4% of the kick) under that with all electrons."]}}, {"direction": "random direction 4, along [0.34 0.92 −1], 49° from pointing at a bonded neighbour", "unit_vector": [0.245, 0.656, -0.714], "for_any_lasting_damage_eV": 6.61, "for_a_vacancy_and_an_interstitial_eV": 6.61}, {"direction": "random direction 5, along [0.27 −0.77 1], 48° from pointing at a bonded neighbour", "unit_vector": [0.209, -0.595, 0.777], "for_any_lasting_damage_eV": 7.24, "for_a_vacancy_and_an_interstitial_eV": 7.24}, {"direction": "random direction 6, along [1 1 0.17], 28° from pointing at a bonded neighbour", "unit_vector": [0.7, 0.704, 0.12], "for_any_lasting_damage_eV": 11.4, "for_a_vacancy_and_an_interstitial_eV": 11.4}], "structures": {"about": "Lengths are in Å, positions are Cartesian, and atoms are counted from 0.", "primitive_cell": {"symbols": ["Ga", "Sb"], "cell": [[0.0, 3.0667, 3.0667], [3.0667, 0.0, 3.0667], [3.0667, 3.0667, 0.0]], "positions": [[3.0667, 0.0, 3.0667], [1.5333, 1.5333, 1.5333]]}, "struck_atom_of_the_primitive_cell": 0, "supercell_in_primitive_vectors": [[-5, 2, 2], [-2, 5, -1], [2, 1, -5]], "struck_atom_of_the_supercell": {"number": 0, "starts_at": [18.4, -12.267, 0.0]}}, "run_times": ["a leg of a r²SCAN trajectory in VASP, 99 runs (144 atoms): 239 to 3,936 s each on 32 vCPUs (AMD EPYC, Intel Xeon).", "r²SCAN relaxation after a trajectory, in VASP, 18 runs (144 atoms): 377 to 837 s each on 32 vCPUs (AMD EPYC, Intel Xeon)."]}